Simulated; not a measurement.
{"material": "amorphous Zr₆₃Al₂₂Cu₁₅", "family": "amorphous metals", "design": {"base": "Zr", "second": "Cu", "second_percent": 15, "third": "Al", "third_percent": 22, "fourth": null, "fourth_percent": 0}, "nominal_atomic_percent": {"Al": 22.0, "Cu": 15.0, "Zr": 63.0}, "method": "The learned potential PET-MAD-S 1.6 cooled 6 melts of about 100 atoms (starting temperature 2200 to 2400 K) at 24 to 26 K/ps, with its pressure corrected to DFT's, to 45% of their starting temperature, and then to 300 K in a few ps. r²SCAN then relaxed each glass's atoms and volume at 0 K. So fast a quench leaves more disorder than a real glass has, and the composition may really crystallise or unmix. VASP then calculated the cells in r²SCAN at one k-point, without spin. A cell counts as relaxed if no force is over 0.15 eV/Å. For the moduli, our DFT code relaxed the atoms of each cell further, to a tolerance of 0.01 eV/Å, in r²SCAN at one k-point, at VASP's volume and with spin treated as in VASP. In the cells that gave moduli, no atom moved by more than 0.06 Å. Our DFT code then relaxed the atoms again under each of six strains, at ±1%. A cell gives no moduli if an atom then moves by over 0.15 Å. The cells that stay elastic may be stiffer than the others. A standard error from two or three cells can be far too small. One k-point is coarse for a metal, so a finer mesh could move the moduli either way. The moduli are Voigt's averages, an upper bound. Neighbours are counted within the mean of their solid-angle shells, and their means are over the atoms. The mean bond length averages each kind of bond's median. The formation energy is from the elements' crystals and molecules, whose runs had their own cutoff and k-meshes, with no correction.", "check_against_measurements": {"summary": "Against measurements on amorphous metals, this method's mean error, and its root-mean-square error in a change, were: density 3% high and 9% (31 cases); Young's modulus 9% low and 17% (58 cases, and 2 with no value). Over amorphous materials of all sorts, they were 1% high and 2% for 50 bond lengths, and 1% high and 13% for 53 coordination numbers. No formation energy or thermal conductivity was compared. Magnetisations were compared almost only for alloys rich in Fe, Co and Ni. The spins start parallel, so a dilute alloy can keep a moment here and really be no ferromagnet, as Co₄₅Y₅₅ did, with 0.12 T. Moduli for which DFT relaxed the atoms under strain, as here, weren't compared with measurements. In those that were, a learned potential proposed how the atoms shift, which relaxes them less fully, and so gives stiffer values. So this record's method is probably further below measured moduli, on average, than that comparison shows.", "properties": {"density": {"bar": "missed, with an error in a change of 9%, against a bar of 5.5% and 80% for predicting no change", "least_change_taken_as_resolved": "10%"}, "Young's modulus": {"bar": "unchecked", "least_change_taken_as_resolved": "22%"}}}, "density_g_per_cm3": {"mean": 6.075, "standard_error": 0.01, "cells": 6}, "youngs_modulus_gpa": {"mean": 75.412, "standard_error": 6.182, "cells": 3}, "mean_coordination": {"mean": 12.123, "standard_error": 0.048, "cells": 6}, "mean_bond_length_angstrom": {"mean": 3.039, "standard_error": 0.002, "cells": 6}, "formation_energy_ev_per_atom": {"mean": -0.159, "standard_error": 0.003, "cells": 6}, "reuss_lower_bound_on_youngs_modulus_gpa": 67.984, "neighbours": {"Al": {"Al": {"number": 1.348, "median_distance_angstrom": 2.796}, "Cu": {"number": 1.326, "median_distance_angstrom": 2.581}, "Zr": {"number": 8.477, "median_distance_angstrom": 3.001}}, "Cu": {"Al": {"number": 1.944, "median_distance_angstrom": 2.581}, "Cu": {"number": 1.156, "median_distance_angstrom": 2.57}, "Zr": {"number": 7.267, "median_distance_angstrom": 2.868}}, "Zr": {"Al": {"number": 2.96, "median_distance_angstrom": 3.001}, "Cu": {"number": 1.73, "median_distance_angstrom": 2.868}, "Zr": {"number": 8.19, "median_distance_angstrom": 3.222}}}, "notes_on_the_results": {"remarks": ["Cell 1 gave no elastic constants. An atom moved by over 0.15 Å under a strain of 1%, which doesn't count as elastic.", "Cell 2 gave no elastic constants. An atom moved by over 0.15 Å under a strain of 1%, which doesn't count as elastic.", "Cell 4 gave no elastic constants. An atom moved by over 0.15 Å under a strain of 1%, which doesn't count as elastic."]}, "run_times": ["tight r²SCAN relaxation in our DFT code, 6 runs (98 to 102 atoms): 38 to 90 s each on 16 vCPUs (AMD EPYC).", "r²SCAN relaxations in our DFT code at a strain of each sign, 23 runs (98 to 102 atoms): 67 to 320 s each on 16 vCPUs (AMD EPYC, Intel Xeon)."]}